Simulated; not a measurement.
{"formula": "ScHf2Ni4Si4", "space_group": "Immm", "property": "plasma frequency and Fermi velocity", "method": {"name": "r²SCAN", "program": "The DFT code and BoltzTraP2 26.3.1", "known_error": "In our tests on 28 metals, its plasma frequencies missed the measured ones by 13% in the median and were mostly too high, most of all in the magnets Fe and FeSn, at 1.7 and 2.6 times the measured."}, "notes": ["BoltzTraP2 interpolated the bands from 560 irreducible k-points. The sums over the Fermi surface are at 300 K, without spin–orbit coupling. The plasma frequency is Drude's, unscreened. All electrons are taken to have one mean free path λ, which isn't calculated. Correlations that make electrons heavier are left out."], "values": {"plasma_frequency_eV": 2.45, "rms_fermi_velocity_1e5_m_per_s": 2.29, "resistivity_times_mean_free_path_1e-16_ohm_m2": 23.3, "lowest_plasma_frequency_eV": 1.84, "highest_plasma_frequency_eV": 2.73, "resistivity_times_mean_free_path_along_best_axis_1e-16_ohm_m2": 18.4, "resistivity_times_mean_free_path_along_worst_axis_1e-16_ohm_m2": 30.4}, "structure": {"cell": {"a": 3.829, "b": 6.375, "c": 12.598}, "sites": [["Sc", "2a", 0, 0, 0], ["Hf", "4j", 0.5, 0, 0.3737], ["Ni", "8l", 0, 0.3004, 0.323], ["Si", "4h", 0, 0.1924, 0.5], ["Si", "4i", 0, 0, 0.2153]], "relaxed_in": "r²SCAN", "starting_structure": "a calculated one from the Open Quantum Materials Database"}, "ground_state": {"method": "r²SCAN", "program": "dft", "energy_above_hull_meV_per_atom": 0, "magnetic_order": "none"}, "notes_on_the_results": {"notes": ["The plasma frequency is 2.73 eV along b, 2.69 along a and 1.84 along c, with a root mean square of 2.45. On their own k-mesh, these sums have 0.61 states per eV and atom at the Fermi level.", "The resistivity times λ is 18.4 × 10⁻¹⁶ Ω m² along b, 24.2 along a and 30.4 along c, with a harmonic mean of 23.3."]}, "run_times": {"this_property": ["r²SCAN single point with band energies, 5 runs (11 atoms, 288 k-points): from 9 s (bands at 93 k-points) to 19 s (bands at 320 k-points) on 16 vCPUs (AMD EPYC), summing to 79 s.", "BoltzTraP2, band interpolation and Boltzmann transport, 3 runs (11 atoms, 5 bands): from 4 s (560 irreducible k-points) to 6 s (249 irreducible k-points) on 4 vCPUs (AMD EPYC), summing to 15 s.", "Together these used 22 vCPU-minutes."]}}